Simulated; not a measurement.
{"what": "The least recoil energy that knocks Hf off a surface, as in sputtering and in the ion step of plasma atomic layer etching", "surface": "bare monoclinic HfO₂(-111), then modified (O replaced by S: 9 in the cell, or 6.9 per nm²)", "kick": "It's given to the Hf atom, along the outward normal.", "series": "Other records change the material, its ending, the modifier, its coverage, the kicked atoms or the angle.", "method": "Born–Oppenheimer molecular dynamics in plane-wave PAW DFT, with r²SCAN in VASP, a cutoff of 400 eV and no dipole correction. It has Γ alone, Gaussian smearing of 0.08 eV, whose free energy it follows, and the PAW files Hf_pv, O and S.", "search": "The kicked atoms are given one common velocity, and the rest start still, at 0 K. Velocity Verlet moves them on VASP's forces, with no thermostat and a time step that keeps each move under about 0.1 Å. As bonds stretch, the electrons are solved again from spin-polarised starts, and a lower state is taken. A trial near the threshold then goes back to about where that state became the lower. The energy that it still gains is added to the outward motion of the kicked atoms and their ligands. A trial ends once the leading atom has turned back, or has come clear, with whatever it carries, by 2.5 Å more than the covalent radii's sum and at least 4 Å, or by 0.8 Å less once it's over the whole slab and pulled by under 0.2 eV/Å. One that does neither in 1.6 ps or 700 steps, or that nears the slab's next image, counts as not leaving. One that is clear counts as leaving if it has energy to spare. That is its kinetic energy along the normal, less the binding that remains and the numerical drift of the total energy, of which a hot molecule, or one with atoms that weren't kicked, is charged only its rise's share. The binding comes from the slab and the fragment calculated apart, each neutral and as it stands. Kicks are tried until one that takes it off and one that doesn't lie within 6%. That assumes that a stronger kick never does less, which can fail where the atom runs into others or can take them with it. Where that seemed likely, a weaker kick was tried too.", "limits": "This is one site and one direction, and counts only the first flight. What leaves is taken to be neutral, and the electrons stay in their lowest state that was found. Their total spin is free to change, which a real flight may be too quick for, and would then cost more. There are no vibrations, which would spread the threshold, and no spin–orbit coupling, which would lower it for a heavy open-shell atom. It isn't the ion energy at which sputtering begins, since an ion passes on only part of its energy, and that has to be turned outwards.", "check_against_measurements": "Three thresholds in r²SCAN were checked against electron-beam damage. A threshold's largest part is the energy to free an atom, which was checked by 24 elements' cohesive energies, without zero-point or spin–orbit terms. In r²SCAN those are a mean of 0.36 eV (6%) off, and the differences between elements 0.51 eV (25%), of which 94% have the right sign. The three thresholds meet the marks that were set beforehand, and those differences miss theirs, of 20%. Neither check has a surface of this sort, so it's unchecked.", "slab": "Hf₃₆O₆₃S₉, over 131 Å². The slab was cut from the bulk crystal, with 3 trilayers, of which the lowest is held. Its back is bare and relaxed. The modified layer is the lowest, in r²SCAN+rVV10 in our DFT code, of those that learned potentials proposed after 13,783 trial structures. A plasma leaves a layer that is less ordered, and often thicker. Its lattice is r²SCAN+rVV10's, from our DFT code. Its free atoms were relaxed in r²SCAN in VASP, to a largest force of 0.03 eV/Å.", "threshold_in_r²SCAN": {"eV": 15.7, "between_eV": [15.25, 16.09], "found": "as the middle of those two kicks, to within 2.7%", "the_Hf_leaves_just_above_it_as": "HfS₃"}, "the_kicked_atoms": {"about": "In r²SCAN, before the kick. Bonds are judged by distance, up to 1.25 times the covalent radii's sum, but none is counted between a compound's cations, and only one for an H on a non-metal. Bader's charges scatter by about 0.1 e between like atoms.", "kicked_mass_Da": 178.5, "depth_of_the_Hf_under_the_highest_atom_Å": 1.21, "bonds_to_the_rest_Å": {"Hf–S": [2.39, 2.4, 2.45, 2.54, 2.57]}, "in_the_way": "Going straight, a kicked Hf would pass 2.06 Å from S 102. They're 2.39 Å apart at rest, and their covalent radii sum to 2.80. That atom is carried off too.", "Bader_charges_e": {"the_kicked_Hf": 2.11, "mean_of_the_atoms_that_hold_it": {"S": -1.13}}, "the_slab's_gap_on_these_k_points_eV": 3.04}, "frozen_removal_energy": {"about": "The energy to take the kicked atoms far away with every atom frozen, theirs and the slab's, as single points on the r²SCAN structure. The slab and the free atoms are each neutral, and each the lowest that a few starting spins led to. The other methods start from r²SCAN's electronic states, and only rVV10 has long-range dispersion. Nothing relaxes, so it's more than a desorption energy.", "eV": {"r²SCAN": 16.43, "r²SCAN+rVV10": 16.71, "PBEsol": 16.93, "RPBE": 15.11, "HSE06": 16.41}, "the_methods": "agree that it costs energy", "spread_eV": 1.82, "spread_%_of_r²SCAN's": 11.1, "moments_in_r²SCAN_μB": {"free Hf": 2, "the slab that is left": 4.0}}, "trials_in_r²SCAN": [{"kick_eV": 15.25, "outcome": "the Hf turned back", "after_fs": 605, "steps_calculated": 208, "highest_rise_Å": 4.91, "gained_by_changes_of_spin_state_eV": 0.01, "drift_of_the_total_energy_%_of_the_kick": 1.8}, {"kick_eV": 16.09, "outcome": "HfS₃ leaves", "after_fs": 296, "steps_calculated": 110, "highest_rise_Å": 4.84, "kinetic_energy_along_the_normal_eV": 1.1, "binding_that_remains_eV": 0.7, "spare_eV": 0.31, "gained_by_changes_of_spin_state_eV": 0.03, "drift_of_the_total_energy_%_of_the_kick": 1.2}, {"kick_eV": 16.97, "outcome": "HfS₃ leaves", "after_fs": 256, "steps_calculated": 103, "highest_rise_Å": 5.07, "kinetic_energy_along_the_normal_eV": 2.17, "binding_that_remains_eV": 1.24, "spare_eV": 0.8, "gained_by_changes_of_spin_state_eV": 0.03, "drift_of_the_total_energy_%_of_the_kick": 1.4}, {"kick_eV": 23.3, "outcome": "HfS₃ leaves", "after_fs": 185, "steps_calculated": 91, "highest_rise_Å": 5.8, "kinetic_energy_along_the_normal_eV": 7.44, "binding_that_remains_eV": 0.47, "spare_eV": 6.85, "gained_by_changes_of_spin_state_eV": 0.01, "drift_of_the_total_energy_%_of_the_kick": 0.7}], "the_slowest_flight_that_left": {"about": "In r²SCAN, after the kick of 16.09 eV. The rise, the kinetic energy and the pull are along the normal, for the centre of mass of the kicked atoms with any ligands that hung on them, less any that have broken away. Their moment is that within the PAW spheres, which hold only part of it.", "columns": ["fs", "rise_Å", "kinetic_energy_eV", "the_cell's_potential_energy_eV", "pull_back_eV_per_Å", "moment_μB"], "rows": [[13.99, 0.57, 14.52, 1.4, 4.16, 0.0], [25.63, 1.02, 12.89, 2.27, 2.89, 0.0], [40.42, 1.56, 11.53, 3.58, 2.56, 0.0], [53.45, 2.0, 10.24, 4.84, 3.21, 0.0], [70.38, 2.54, 8.2, 5.45, 4.38, 0.0], [88.38, 3.04, 6.09, 6.63, 3.36, 0.0], [109.37, 3.54, 4.65, 9.42, 3.77, 0.0], [133.37, 4.0, 2.13, 11.56, 6.84, 0.0], [232.68, 4.51, 0.19, 12.85, -1.99, 0.08]], "hardest_pull_eV_per_Å": 7.03, "at_a_rise_of_Å": 4.09, "as_HfS₃_comes_clear": {"angle_from_the_normal_deg": 21, "kinetic_energy_of_its_sideways_motion_eV": 0.15, "kinetic_energy_of_its_rotation_and_vibration_eV": 1.44, "kinetic_energy_of_the_slab_eV": 0.58, "largest_move_of_an_atom_of_the_slab_Å": 0.71}}, "least_energy_of_a_particle_that_could_give_the_kick": {"about": "By the kinematics of one elastic head-on collision, from the r²SCAN threshold. They hold only for one direct hit from behind the atom, as by an electron that has crossed a thin foil, and aren't thresholds for a plasma's ions.", "an_ion_eV": {"He": 183.0, "Ne": 42.9, "Ar": 26.2, "Kr": 18.0, "Xe": 16.0}, "an_electron_keV": 740.0}, "tests_of_the_method": {"The frozen removal energy in r²SCAN on a shifted 2×2 mesh": {"eV": 16.43, "difference_eV": 0.0, "difference_%": 0.0}, "The frozen removal energy in r²SCAN with harder or semicore PAW files at 600 eV": {"eV": 16.46, "difference_eV": 0.03, "difference_%": 0.2}}, "structure": {"about": "In Å, with atoms counted from 0.", "cell": [[11.87, 0.0, 0.0], [-4.945, 11.033, 0.0], [0.0, 0.0, 24.0]], "symbols": ["O", "O", "O", "O", "O", "O", "O", "O", "O", "Hf", "Hf", "Hf", "O", "O", "O", "Hf", "Hf", "Hf", "Hf", "Hf", "Hf", "O", "O", "O", "Hf", "Hf", "Hf", "O", "O", "O", "O", "O", "O", "O", "O", "O", "O", "O", "O", "O", "O", "O", "O", "O", "O", "Hf", "Hf", "Hf", "O", "O", "O", "Hf", "Hf", "Hf", "Hf", "Hf", "Hf", "O", "O", "O", "Hf", "Hf", "Hf", "O", "O", "O", "O", "O", "O", "O", "O", "O", "O", "O", "O", "O", "O", "O", "O", "Hf", "Hf", "Hf", "O", "O", "Hf", "Hf", "Hf", "Hf", "Hf", "Hf", "O", "O", "O", "Hf", "Hf", "Hf", "O", "O", "S", "O", "S", "S", "S", "S", "S", "S", "S", "S"], "positions": [[-3.286, 10.529, 2.0], [2.319, 6.852, 2.0], [7.924, 3.174, 2.0], [4.985, 4.093, 2.448], [10.59, 0.416, 2.448], [-0.62, 7.771, 2.448], [4.385, 0.5, 2.553], [5.045, 7.855, 2.553], [-1.22, 4.177, 2.553], [-1.768, 9.662, 2.904], [3.837, 5.984, 2.904], [9.442, 2.306, 2.904], [2.559, 4.306, 2.949], [8.164, 0.628, 2.949], [-3.046, 7.983, 2.949], [3.79, 2.556, 3.16], [4.451, 9.911, 3.16], [-1.815, 6.234, 3.16], [0.645, 3.773, 3.445], [6.25, 0.095, 3.445], [6.91, 7.45, 3.445], [1.771, 1.988, 3.136], [2.431, 9.343, 3.136], [8.036, 5.665, 3.136], [0.579, 0.316, 3.425], [1.239, 7.671, 3.425], [6.844, 3.994, 3.425], [5.826, 2.098, 3.943], [6.486, 9.454, 3.943], [0.221, 5.776, 3.943], [0.09, 9.564, 4.154], [5.695, 5.886, 4.154], [-0.571, 2.208, 4.154], [-2.697, 10.416, 4.492], [2.908, 6.738, 4.492], [8.513, 3.06, 4.492], [3.706, 2.838, 5.142], [4.425, 10.251, 5.12], [-1.91, 6.536, 5.113], [1.0, 3.744, 5.484], [6.603, 0.211, 5.469], [7.278, 7.513, 5.504], [0.263, 0.278, 5.735], [0.822, 7.608, 5.672], [6.499, 3.937, 5.749], [5.471, 2.03, 6.031], [6.127, 9.365, 6.034], [-0.122, 5.68, 6.038], [4.278, 0.38, 6.422], [4.886, 7.766, 6.325], [-1.391, 4.081, 6.309], [0.424, 9.561, 6.194], [5.964, 5.926, 6.317], [-0.303, 2.213, 6.271], [-2.647, 10.841, 6.49], [2.862, 7.19, 6.455], [8.535, 3.48, 6.476], [-1.569, 9.035, 6.502], [4.055, 5.357, 6.525], [9.628, 1.662, 6.525], [2.759, 3.834, 6.754], [8.375, 0.012, 6.768], [-2.815, 7.446, 6.715], [1.788, 1.811, 7.145], [2.431, 9.216, 6.76], [8.021, 5.496, 7.104], [1.644, 5.575, 6.997], [7.21, 1.873, 7.272], [-3.981, 9.289, 7.235], [4.522, 2.955, 7.611], [5.207, 10.264, 7.626], [-1.118, 6.612, 7.588], [5.928, 6.181, 8.44], [-0.288, 2.559, 8.382], [-2.445, 10.862, 8.717], [8.807, 3.454, 8.633], [2.488, 3.721, 8.893], [8.173, 0.02, 8.875], [-3.117, 7.435, 8.821], [1.438, 1.683, 9.223], [1.867, 8.735, 10.827], [7.67, 5.333, 9.274], [0.134, 0.147, 9.697], [6.487, 3.686, 9.683], [1.769, 5.06, 10.298], [7.509, 1.909, 9.348], [-3.773, 9.354, 9.352], [4.505, 3.082, 9.594], [5.092, 10.54, 9.644], [-1.197, 6.898, 9.596], [5.576, 1.303, 9.616], [6.197, 8.765, 9.623], [0.01, 5.212, 9.353], [-0.778, 10.917, 10.25], [5.282, 7.017, 10.19], [-1.274, 3.621, 9.758], [3.195, 1.663, 10.359], [-2.333, 5.354, 10.221], [2.916, 7.154, 9.093], [6.914, 6.266, 10.83], [9.399, 1.683, 11.009], [-2.231, 9.002, 11.223], [0.829, 10.514, 12.039], [0.639, 3.07, 11.343], [4.075, 4.904, 11.342], [0.295, 9.121, 8.868], [4.176, 9.047, 11.596], [0.62, 6.886, 11.719]], "held_atoms": [0, 1, 2, 3, 4, 5, 6, 7, 8, 9, 10, 11, 12, 13, 14, 15, 16, 17, 18, 19, 20, 21, 22, 23, 24, 25, 26, 27, 28, 29, 30, 31, 32, 33, 34, 35], "kicked_atoms": [80], "direction_of_the_kick": [0, 0, 1], "moves_of_over_0.2_Å_by_the_end_of_the_trial_at_16.09_eV": {"O 73": [0.09, 0.35, 0.07], "Hf 80": [0.13, -0.45, 4.84], "Hf 84": [0.25, 0.05, 0.08], "Hf 89": [-0.07, 0.21, -0.02], "O 90": [0.06, 0.0, 0.27], "O 91": [-0.17, 0.08, 0.38], "O 92": [0.13, 0.42, 0.55], "Hf 93": [-0.11, 0.02, -0.28], "Hf 95": [0.2, 0.26, 0.17], "S 98": [-0.01, 0.2, 0.58], "O 99": [0.07, -0.19, 0.06], "S 102": [0.06, -1.3, 5.21], "S 104": [0.17, -0.09, 0.18], "S 106": [-0.56, -0.23, 5.95], "S 107": [0.88, -0.79, 3.67]}}, "run_times": ["r²SCAN relaxation in VASP (108 atoms): 651 s on 32 vCPUs (Intel Xeon).", "single point in VASP (r²SCAN), 9 runs (104 to 108 atoms): 122 to 947 s each on 32 vCPUs (AMD EPYC, Intel Xeon).", "single points of a free atom or molecule in VASP, in several spin states (r²SCAN), 5 runs (1 to 4 atoms): 122 to 1,190 s each on 16 vCPUs (AMD EPYC, Intel Xeon).", "a leg of a r²SCAN trajectory in VASP, 17 runs (108 atoms): 363 to 5,164 s each on 32 vCPUs (AMD EPYC, Intel Xeon).", "single points in VASP (r²SCAN, r²SCAN+rVV10, PBEsol, RPBE), 2 runs (107 to 108 atoms): 177 to 522 s each on 32 vCPUs (AMD EPYC).", "single points of a free atom or molecule in VASP, in several spin states (r²SCAN, r²SCAN+rVV10, PBEsol, RPBE) (1 atoms): 642 s on 16 vCPUs (AMD EPYC).", "r²SCAN single point in VASP, with Bader's charges by critic2 (108 atoms): 192 s on 32 vCPUs (Intel Xeon).", "single points in VASP (r²SCAN, HSE06), 2 runs (107 to 108 atoms): 1,852 to 2,017 s each on 32 vCPUs (AMD EPYC, Intel Xeon).", "single points of a free atom or molecule in VASP, in several spin states (r²SCAN, HSE06) (1 atoms): 798 s on 16 vCPUs (Intel Xeon)."]}